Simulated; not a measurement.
{"formula": "CaCo(AsO4)(OH)", "space_group": "P2_12_12_1", "property": "effective masses", "method": {"name": "r²SCAN+U without spin–orbit coupling or phonons, as the bare bands' conductivity masses, averaged over each edge's carriers at 300 K", "program": "The DFT code and BoltzTraP2 26.3.1"}, "notes": ["A carrier's mass is the harmonic mean over directions.", "The distance to the next band is the least at one k-point, among the states within 0.1 eV of the edge.", "The moments are held in their order, which a real crystal may have lost at 300 K. Another order, even of nearly the same energy, can halve or double a heavy mass.", "Values are capped at 50 mₑ. A heavier mass is only rough, and the interpolation's noise can make it far too light.", "These masses can depend strongly on the U, and with the same U two codes differed by a quarter in one of our tests. Real carriers in such a crystal may hop as small polarons, which are left out.", "Coordinates of k are in the reciprocal axes of the conventional cell.", "The remaining notes are on the crystal's structure and ground state.", "In our tests on oxides, the gap in r²SCAN with a U missed measured ones by 0.5 eV on average, and was about as often too wide as too narrow.", "r²SCAN+U can choose the wrong magnetic order, or give one to a crystal that really has none."], "caution": "Some of these results are doubtful; see the notes after them.", "values": {"electron_mass_mₑ": 0.52, "electron_masses_by_direction_mₑ": {"along a": 0.49, "along c": 0.51, "along b": 0.56}, "electron_density_of_states_mass_mₑ": 0.5, "effective_density_of_conduction_states_at_300_K_per_cm3": 8.9e+18, "conduction_bottom_at": "Γ", "distance_to_the_next_conduction_band_of_its_spin_eV": 0.27, "hole_mass_mₑ": 3.3, "hole_masses_by_direction_mₑ": {"along a": 1.1, "along c": "over 50", "along b": "over 50"}, "hole_density_of_states_mass_mₑ": 7.5, "effective_density_of_valence_states_at_300_K_per_cm3": 5.2e+20, "valence_top_at": "zone-boundary point k = (0, 0.5, 0.5)", "distance_to_the_next_valence_band_of_its_spin_eV": 0.14}, "structure": {"cell": {"a": 5.929, "b": 7.502, "c": 8.976}, "sites": [["Ca", "4a", 0.0235, 0.1299, 0.3296], ["Co", "4a", 0.2445, 0.2586, 0.9938], ["H", "4a", 0.0179, 0.9879, 0.0235], ["As", "4a", 0.0175, 0.6209, 0.821], ["O", "4a", 0.0057, 0.1024, 0.0746], ["O", "4a", 0.0105, 0.9457, 0.5584], ["O", "4a", 0.0921, 0.7894, 0.9362], ["O", "4a", 0.2316, 0.149, 0.7697], ["O", "4a", 0.2423, 0.6019, 0.7049]], "relaxed_in": "r²SCAN+U (U = 2.3 eV on Co)", "starting_structure": "a measured one from the Crystallography Open Database"}, "ground_state": {"method": "r²SCAN+U", "program": "dft", "energy_above_hull_meV_per_atom": 0, "magnetic_order": "antiferromagnetic"}, "notes_on_the_results": {"notes": ["The valence band comes within 0.02 eV of its top at Γ too.", "Holes, whose edge lies at the zone-boundary point k = (0, 0.5, 0.5): 1.10 mₑ along a, 140 along c and 570 along b, with a harmonic mean of 3.28. Their band comes within 0.02 eV of that edge at Γ, where the gap counts as direct. Their density-of-states mass, with all bands and valleys, is 7.51 mₑ. At the edge's own wavevector, the next band of its spin lies 0.27 eV lower. Among the states within 0.1 eV of the edge, that vertical distance falls to about 0.14 eV."], "on_the_method": {"known_error": "We have no test on magnets or on bands as narrow as its holes', whose masses depend strongly on the functional and the U, and whose real carriers often hop as small polarons."}}, "run_times": {"this_property": ["r²SCAN+U single point with band energies, 6 runs (36 atoms, 120 k-points, spin-polarised): from 53 s (bands at 35 k-points) to 6.1 min (bands at 320 k-points) on 16 vCPUs (AMD EPYC), summing to 21 min.", "BoltzTraP2, band interpolation and Boltzmann transport (36 atoms, 12 bands, 484 irreducible k-points): 15 s on 4 vCPUs (Intel Xeon).", "Together these used 5.6 vCPU-hours."]}}